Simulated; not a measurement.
{"formula": "BaAl4Se7", "space_group": "Pc", "property": "lattice thermal conductivity", "of": {"temperature_K": 600}, "method": {"name": "the phonons' Boltzmann equation with three-phonon, four-phonon and isotope scattering, and wave-like tunnelling between branches, on forces from r²SCAN+rVV10", "program": "The DFT code, phono3py 4.13 and FourPhonon 1.3, with our own scripts for the force constants", "known_error": "In our tests near 300 K, some in PBEsol, crystals that were too anharmonic for this method or had imaginary modes came out at 0.3 to 4 times the measured value."}, "notes": ["An element's sites are numbered in the order in which the structure lists them.", "Wavevectors q are in the reciprocal axes of the conventional cell.", "The remaining notes are on the crystal's structure and ground state.", "The gap in r²SCAN+rVV10 is typically 20 to 30% too narrow, by our tests."], "caution": "Some of these results are doubtful; see the notes after them.", "values": {"conductivity_W_per_m_K": null}, "structure": {"cell": {"a": 7.652, "b": 6.523, "c": 14.704, "beta": 121.17}, "sites": [["Ba", "2a", 0, 0.1444, 0], ["Al", "2a", 0.0739, 0.3452, 0.3184], ["Al", "2a", 0.3296, 0.1345, 0.8209], ["Al", "2a", 0.559, 0.338, 0.3051], ["Al", "2a", 0.5652, 0.4882, 0.0445], ["Se", "2a", 0.0025, -0.0003, 0.2673], ["Se", "2a", 0.2393, 0.394, 0.5025], ["Se", "2a", 0.2402, 0.4791, 0.739], ["Se", "2a", 0.4703, 0.0125, 0.2253], ["Se", "2a", 0.5596, 0.1358, 0.0061], ["Se", "2a", 0.7481, 0.4745, 0.7401], ["Se", "2a", 0.7788, 0.3522, 0.4913]], "relaxed_in": "r²SCAN+rVV10", "starting_structure": "a measured one from the Crystallography Open Database"}, "ground_state": {"method": "r²SCAN+rVV10", "program": "dft", "energy_above_hull_meV_per_atom": 14, "magnetic_order": "none"}, "notes_on_the_results": {"notes": ["The conductivity isn't settled, since at 600 K the calculated widths of its phonons are on average 11.8% of their frequencies, and we trust this perturbation theory only up to 8%. Without four-phonon scattering, whose calculated rates are unsure once they are so high, the mean width would be 6.7%. The fitted force constants give no imaginary phonon.", "The solution itself came to 0.39 W/(m K), as a mean over directions. That and the figures below may be far off, and count as no values. In our tests, crystals that were too anharmonic mostly came out at 0.4 to 0.9 times their measured conductivities, but CuI at 4 times. The force constants were fitted to the forces in 142 randomly displaced supercells, with Born charges found by perturbation theory with r²SCAN.", "By direction, the solution came to 0.45 W/(m K) along a, 0.39 along b and 0.37 along c, and its principal values are 0.35, 0.39 and 0.45. The lowest lies 3° from the normal to a and b.", "The heat capacity is 1.54 MJ/(m³ K). In displacements as large as classical thermal motion's, the cubic forces are 25% of the harmonic ones. The strongest bonds set that figure, which says little of a loosely held atom. Over all the modes, most of which carry little heat, the phonons' widths are on average 11.8% of their frequencies, and would be 6.7% without four-phonon scattering. Four-phonon collisions make 26% of the scattering of those that carry the heat.", "Half of the heat is carried by phonons below 83 cm⁻¹, and nine tenths below 331, in a spectrum that reaches 438 and whose widest gap runs from 216 to 284. Half is carried by free paths of over 0.69 nm, in modes that hold 6.7% of the heat capacity. Half is carried by phonons that are faster than 0.92 km/s, and half by those that live longer than 0.98 ps. These medians follow whichever modes still carry the heat, so more scattering can raise them.", "By frequency, in steps of 50 cm⁻¹ from zero, the shares of the heat are 41, 15, 19, 6, 5, 2, 5 and 5%, with 4% above 400. By branch, counted from the lowest at each wavevector, the first 6 carry 13, 14, 3, 7, 1 and 1%, and the other 66 together 60%.", "These are the 8 modes with the largest shares of the heat on this mesh of 315 wavevectors, each with its number of equivalent wavevectors, its frequency, speed and lifetime, and their joint share: branch 2 at q = (1/7, 0, −1/5), ×2, 15 cm⁻¹, 2.1 km/s, 11 ps, 3.0%; branch 2 at q = (0, 0, 1/5), ×2, 12 cm⁻¹, 2.0 km/s, 12 ps, 2.5%; branch 2 at q = (0, 1/9, 1/5), ×4, 17 cm⁻¹, 2.1 km/s, 5.7 ps, 2.4%; branch 4 at q = (0, 1/9, 0), ×2, 21 cm⁻¹, 3.3 km/s, 3.8 ps, 2.3%; branch 4 at q = (0, 1/9, 1/5), ×4, 24 cm⁻¹, 2.7 km/s, 2.9 ps, 2.0%; branch 1 at q = (1/7, 0, −1/5), ×2, 13 cm⁻¹, 2.0 km/s, 7.0 ps, 1.8%; branch 1 at q = (0, 0, 1/5), ×2, 7 cm⁻¹, 1.2 km/s, 20 ps, 1.5%; branch 2 at q = (1/7, 1/9, 0), ×4, 20 cm⁻¹, 1.9 km/s, 4.2 ps, 1.5%. The modes nearest Γ also stand for the longer waves that the mesh misses, so their shares, and those of the lowest frequencies, depend on the mesh. The four-phonon rates are sampled at random, so the lifetime and share of a mode that is scattered mostly that way can be far off.", "It would be 17% higher without four-phonon scattering, the same with one isotope of each element, and the same by relaxation times. Tunnelling between modes gives 66% of it, or 0.26 W/(m K), which is left out of the shares of the heat above. Our own correction for the longest sound waves, which phono3py's mesh samples poorly, gives 4% of the conductivity. In grains of 100 nm, whose walls scatter every phonon, it is 0.39 W/(m K), or 100% as much. That includes 0.26 W/(m K) of tunnelling, which was calculated again with the walls' scattering added to the modes' widths. Of the heat in those grains, tunnelling aside, half is carried below 90 cm⁻¹ and nine tenths below 335, and the lowest three branches carry 28%. With tunnelling, the conductivity within such a grain is 0.44 W/(m K) along a, 0.38 along b and 0.36 along c. Tunnelling isn't calculated again for the mean values without four-phonon scattering and with one isotope of each element, but is held at 0.26 W/(m K).", "By the fitted force constants, the lowest optical mode at Γ is 17 cm⁻¹, with 60% of its kinetic energy on Se (26% on Se1 and 24% on Se4) and 36% on Ba; and the lowest mode of the waves that double the cell, at q = (1/2, 0, 0), is 13 cm⁻¹, with 66% of its kinetic energy on Se (25% on Se5 and 24% on Se1) and 30% on Ba. Under 40 cm⁻¹ the fit can be off by tens of cm⁻¹, and can hide a weak instability. A mode can be low because its atoms are heavy, so these shares needn't show which atom is held most loosely.", "At 600 K its phonons are strongly damped. Heat then also shifts their frequencies, which is left out, and can change the value by a third or more.", "In its harmonic spectrum, by frozen waves, a mode at Γ or on the zone's boundary is too soft, beside the calculation's noise, to be sure of its frequency or that it's real."]}, "run_times": {"this_property": ["Drawing of randomly displaced supercells: 5 s on 4 vCPUs (AMD EPYC).", "r²SCAN+rVV10 single point, 146 runs: from 19 s (72 atoms, 6 k-points) to 91 s (120 atoms, 6 k-points) on 16 vCPUs (AMD EPYC), summing to 86 min.", "r²SCAN DFPT permittivity and Born charges with their ground state (24 atoms, 24 k-points, further k-points of its own for the field's response): 69 s on 16 vCPUs (AMD EPYC).", "phono3py and FourPhonon, phonon Boltzmann transport with three-phonon scattering and randomly sampled four-phonon processes, after a fit of force constants to given forces (24 atoms, 315 three-phonon q-points): 24 min on 16 vCPUs (AMD EPYC).", "Together these used 30 vCPU-hours."]}}